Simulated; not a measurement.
{"formula": "EuO2", "space_group": "C2/m", "property": "relaxed structure and formation energy", "method": {"name": "r²SCAN", "program": "dft", "known_error": "On oxides and halides in our tests, it missed measured formation enthalpies by 0.07 eV per atom and volumes by 1% on average. Its competing phases and elements may have used any of our builds. Put on one zero, their energies agreed within 0.13 meV per atom in nine of ten, but about one magnetic run in fifty ended in another state."}, "notes": ["A learned potential took the relaxation's first steps, and DFT finished it. No distortion of lower symmetry was looked for, except any that an order of spins or orbitals brings, so the crystal may be unstable against one.", "The hull is built from a list of measured and predicted phases of these elements, in the same method. Most of those were relaxed by a learned potential and then loosely by DFT, which in a few left the potential's cell as it was.", "A label such as O1 counts that element's sites, in the structure's order.", "r²SCAN puts Eu's filled 4f levels too high, which narrows the gap of a compound of divalent Eu or closes it, and its volume can be 5% too small. It also binds trivalent Eu too weakly, by about 0.6 eV for each Eu atom beyond its usual error, in our test against measurement.", "Its gap is called direct or indirect in the zone of the magnetic cell, which is twice as large as the crystal's primitive cell and folds its bands.", "Beside the open 4f shell of trivalent Ce, Eu or Yb, the gap in r²SCAN usually opens at the 4f levels, and was 4 to 8 times too narrow in our tests on five oxides.", "r²SCAN can choose the wrong magnetic order, or give one to a crystal that really has none."], "caution": "Some of these results are doubtful; see the notes after them.", "structure": {"cell": {"a": 6.521, "b": 3.978, "c": 6.408, "beta": 98.37}, "sites": [["Eu", "4i", 0.2032, 0, 0.2292], ["O", "4i", 0.1512, 0, 0.86], ["O", "4i", 0.4237, 0, 0.5737]], "relaxed_in": "r²SCAN", "before_relaxation": {"source": "a guess, made by putting other elements into another crystal's structure, and relaxing or resizing it with learned potentials", "space_group": "C2/m", "cell": {"a": 6.553, "b": 3.96, "c": 6.392, "beta": 98.22}, "sites": [["Eu", "4i", 0.2039, 0, 0.2295], ["O", "4i", 0.1507, 0, 0.8608], ["O", "4i", 0.424, 0, 0.5754]]}}, "values": {"formation_energy_eV_per_atom": -2.653, "energy_above_hull_meV_per_atom": 0, "cohesive_energy_eV_per_atom": 5.27, "band_gap_eV": 0.54, "gap_is_direct": true, "least_direct_gap_eV": 0.54, "density_g_per_cm3": 7.43, "volume_Å3_per_atom": 13.71, "magnetic_order": "antiferromagnetic", "kind_of_order_is_decided_in_this_method": false, "net_moment_μB_per_formula_unit": 0.0, "dimensions_of_bonding": 3, "is_polar": false, "nearest_neighbours_Å": {"O–O": 1.47, "Eu–O": 2.3}, "neighbours": {"Eu": "8 O at 2.30 to 2.57 Å [distorted EuO₈ cube]", "O1": "4 Eu (1 at 2.30, 2 at 2.31 and 1 at 2.34 Å)", "O2": "1 O at 1.47 Å and 4 Eu (1 at 2.45, 2 at 2.56 and 1 at 2.57 Å)"}, "shortest_distances_of_other_pairs_Å": {"Eu–Eu": 3.66}, "lowest_mixture_of_other_formulas": [{"formula": "Eu2O3", "space_group": "Ia-3", "share_of_atoms": 0.833, "formation_energy_eV_per_atom": -3.137}, {"formula": "O2", "space_group": "C2/m", "share_of_atoms": 0.167, "formation_energy_eV_per_atom": -0.028, "structure_is_from": "the Materials Project"}], "energy_above_that_mixture_meV_per_atom": -34}, "notes_on_the_results": {"notes": ["Through its 8 O, Eu shares edges with 12 Eu.", "The formation energy is relative to distorted bcc Eu (antiferromagnetic in r²SCAN) and O₂ molecules.", "Learned potentials relaxed some other structures of this formula and put them higher, and DFT didn't calculate them. The nearest are in space groups Fm-3m, Immm and P4/nmm, and are estimated to lie about 115, 180 and 260 meV per atom higher.", "The relaxed crystal is itself among the listed phases, one built by analogy with a form of NdO₂.", "Its Eu has a moment of about 6 μB, which marks it as trivalent, or nearly so. The real trivalent ion has no moment in its ground state, since its orbital moment, which is left out here, cancels its spin. r²SCAN also puts its one empty majority-spin 4f level at or just above the Fermi level, which closes any real gap or makes it far too narrow.", "The magnetic order is undecided, since the lowest states are too close to rank with confidence.", "The gap depends on the order: in r²SCAN and on the same k-points, another state, with a net moment of 6.0 μB per formula unit, has a gap that is 0.21 eV narrower."]}, "run_times": {"relaxation_and_ground_state": ["The learned potential PET-OMat, first guess at the structure, which DFT may not use (6 atoms): 11 s on 4 vCPUs (AMD EPYC).", "r²SCAN single point, 12 runs (spin-polarised): from 14 s (6 atoms, 108 k-points) to 47 s (6 atoms, 512 k-points) on 4 vCPUs (Intel Xeon), summing to 5.3 min.", "r²SCAN single point, 5 runs (12 atoms, spin-polarised): from 4 s (128 k-points, light settings) to 22 s (240 k-points) on 16 vCPUs, summing to 57 s.", "r²SCAN relaxation (6 atoms, 256 k-points, spin-polarised, 7 steps): 21 s on 16 vCPUs (Intel Xeon).", "r²SCAN single point with band energies, 2 runs (12 atoms, 240 k-points, spin-polarised): 18 s (bands at 10 k-points) and 29 s (bands at 219 k-points) on 16 vCPUs.", "Together these used 55 vCPU-minutes."]}}